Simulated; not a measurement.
{"formula": "SrPt2Au3", "space_group": "P6/mmm", "property": "optical response and colour of a metal", "method": {"name": "r²SCAN", "program": "dft", "known_error": "In our tests on 21 metals, its reflectance near 633 nm missed the measured one by 4 percentage points in the median, but by 19 to 28 in copper, TiN and AuAl₂, and in an earlier test by 38 in VN."}, "notes": ["The spectrum is that of independent particles, without local fields or spin–orbit coupling. The free electrons' damping isn't calculated, but taken as 0.1 eV. The transitions between bands are smeared by 0.1 eV, and their lifetimes, which would smooth peaks and dips, are left out.", "A reflectance is a flat surface's at normal incidence, and the colour is that of its mirror reflection in daylight. They and ε are means over polarisations. The film is free-standing and has that mean ε, and the sunlight is AM1.5G. The sphere is far smaller than the wavelength, and a value for a range is a mean over photon energy.", "r²SCAN puts the filled d bands of Au too high, so any transitions from them begin too low, in a true metal by some tenths of an eV.", "The lowest plasmon is taken as the first energy at which ε₁ rises through zero with an ε₂ under 2, or under 5 if that zero is sharp."], "structure": {"cell": {"a": 5.587, "c": 4.489}, "sites": [["Sr", "1a", 0, 0, 0], ["Pt", "2c", "1/3", "2/3", 0], ["Au", "3g", 0.5, 0, 0.5]], "relaxed_in": "r²SCAN", "starting_structure": "a calculated one from the Alexandria database"}, "values": {"unscreened_plasma_energy_of_free_electrons_eV": 5.07, "least_unscreened_plasma_energy_over_polarisations_eV": 4.77, "polarisation_of_plasmon_and_onset": "along c", "lowest_plasmon_eV": null, "interband_onset_eV": null, "reflectance_percent": {"450 nm": 50, "550 nm": 52, "633 nm": 55, "650 nm": 57}, "permittivity_at_633_nm": {"ε1": -4.2, "ε2": 14}, "interband_ε2": {"0.5 eV": 8.8, "0.75 eV": 27, "1 eV": 39, "1.25 eV": 27, "1.5 eV": 22, "2 eV": 13, "3 eV": 9.7, "5 eV": 4.4}, "plasmonic_quality_−ε1/ε2_at_633_nm": 0.31, "colour_CIELAB": {"L*": 77, "a*": 0, "b*": 2, "C*": 2}, "sunlight_absorbed_by_an_opaque_piece_percent": 41, "daylight_through_a_10_nm_film_percent": 31, "width_of_hyperbolic_range_eV": 0.0, "absorption_of_a_small_sphere_in_water_um2_per_um3": {"400 to 700 nm": 20, "700 to 1350 nm": 5.8}, "mean_interband_ε2_from_800_to_2500_nm": 27}, "ground_state": {"method": "r²SCAN", "program": "dft", "energy_above_hull_meV_per_atom": 65, "magnetic_order": "none"}, "notes_on_the_results": {"notes": ["The free electrons' plasma energy is 5.07 eV (4.8 across c and 5.6 along c). The plasmon is given for light polarised along c, where the crystal conducts best. That polarisation's ε₁ first rises through zero at 0.69 eV, but with an ε₂ of 25 that is too damped to count as a plasmon. That polarisation has no plasmon up to 24 eV.", "Up to 8 eV, the mean ε₂ of the transitions between bands has a local peak of 39 at 1.0 eV. For light polarised along c, the ε₂ of the transitions between bands is already over 1 at 0.3 eV, the lowest energy that is looked at, so no onset is given.", "At 633 nm, by axis, ε is −1.8 + 14i across c and −9.1 + 13i along c. Depending on the polarisation, it reflects 51% across c and 64% along c, a contrast of 14 points by the unrounded values.", "Between 0.5 and 5 eV, a small sphere of it in water absorbs with its most prominent peak at 4.92 eV, where its cross-section for each volume is 94 μm² per μm³ and ε is −1.8 + 3.0i for the polarisation that absorbs most. The sphere's plasmon needs ε₁ near −3.5 and a small ε₂.", "From 2.50 eV to 2.82 eV, ε₁ is negative for one polarisation and positive for another, and that is the widest of several such stretches. But to count as hyperbolic it has to be larger in size than ε₂ in both, and no such range is 0.05 eV wide. Within that stretch it comes nearest at 2.64 eV, where ε is 0.56 + 12i across c and −7.5 + 11i along c."]}, "run_times": {"this_property": ["r²SCAN single point with independent-particle optics (6 atoms, 640 k-points, 103 bands, k·p interpolation between the k-points): 71 s on 4 vCPUs (AMD EPYC)."]}}